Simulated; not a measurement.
{"formula": "Y2Ni5Ge3", "space_group": "Cmc2_1", "property": "relaxed structure and formation energy", "method": {"name": "r²SCAN", "program": "dft", "known_error": "On alloys and other crystals with few anions or none in our tests, it missed measured formation enthalpies by 0.05 eV per atom and volumes by 1.5% on average. Its competing phases and elements may have used any of our builds. Put on one zero, their energies agreed within 0.13 meV per atom in nine of ten, but about one magnetic run in fifty ended in another state."}, "notes": ["A learned potential took the relaxation's first steps, and DFT finished it. No distortion of lower symmetry was looked for, except any that an order of spins or orbitals brings, so the crystal may be unstable against one.", "The hull is built from a list of measured and predicted phases of these elements, in the same method. Most of those were relaxed by a learned potential and then loosely by DFT, which in a few left the potential's cell as it was.", "In our tests the cohesive energies of 22 transition metals missed by 0.4 eV per atom on average, and a compound carries its elements' errors in proportion.", "The states at the Fermi level are averaged over about 0.1 eV.", "A label such as Y1 counts that element's sites, in the structure's order.", "The formation energy is relative to hcp Y (ferromagnetic in r²SCAN, unlike the real metal; the moments lower that metal by about 40 meV per Y atom), ferromagnetic fcc Ni and diamond Ge.", "Our list of phases has no other structure of this formula, so none was compared."], "values": {"formation_energy_eV_per_atom": -0.587, "energy_above_hull_meV_per_atom": 48, "cohesive_energy_eV_per_atom": 4.9, "band_gap_eV": 0.0, "states_at_fermi_level_per_eV_per_atom": 0.71, "unenhanced_sommerfeld_coefficient_mJ_per_K2_per_mol_of_atoms": 1.66, "density_g_per_cm3": 7.49, "volume_Å3_per_atom": 15.28, "magnetic_order": "none", "dimensions_of_bonding": 3, "is_polar": true, "nearest_neighbours_Å": {"Ni–Ge": 2.27, "Y–Ni": 2.88, "Y–Ge": 2.9}, "neighbours": {"Y1": "6 Ni at 2.88 to 3.16 Å, 5 Ge (2 at 2.90, 1 at 2.92 and 2 at 2.93 Å) and 4 Y (2 at 3.50 and 2 at 3.74 Å) [1 more Ge at 3.43 Å]", "Y2": "5 Ge (2 at 2.98, 1 at 3.07 and 2 at 3.16 Å), 11 Ni at 3.04 to 3.55 Å and 2 Y at 3.74 Å", "Ni1": "3 Ge (2 at 2.33 and 1 at 2.45 Å), 3 Ni (2 at 2.48 and 1 at 2.50 Å) and 4 Y (1 at 2.97, 2 at 3.06 and 1 at 3.16 Å)", "Ni2": "3 Ge (1 at 2.32 and 2 at 2.44 Å), 6 Ni at 2.47 to 2.76 Å and 3 Y (2 at 3.04 and 1 at 3.33 Å)", "Ni3": "4 Ge (1 at 2.32, 1 at 2.34 and 2 at 2.44 Å), 5 Ni (1 at 2.47, 2 at 2.76 and 2 at 2.78 Å) and 3 Y (1 at 3.20 and 2 at 3.25 Å)", "Ni4": "4 Ge (1 at 2.27, 2 at 2.49 and 1 at 2.62 Å), 7 Ni at 2.48 to 2.78 Å and 2 Y at 3.15 and 3.55 Å", "Ni5": "4 Ge (2 at 2.42, 1 at 2.48 and 1 at 2.59 Å), 1 Ni at 2.52 Å and 5 Y (2 at 2.88, 2 at 2.99 and 1 at 3.43 Å) [2 more Ni at 3.26 Å]", "Ge1": "6 Ni at 2.34 to 2.49 Å and 3 Y (1 at 2.92 and 2 at 3.16 Å) [1 more Y at 3.43 Å]", "Ge2": "7 Ni (1 at 2.27, 2 at 2.32 and 4 at 2.44 Å) and 2 Y at 2.98 Å", "Ge3": "5 Ni at 2.33 to 2.62 Å and 5 Y (2 at 2.90, 2 at 2.93 and 1 at 3.07 Å)"}, "shortest_distances_of_other_pairs_Å": {"Ge–Ge": 3.57}, "lowest_mixture_of_other_formulas": [{"formula": "YNi3Ge2", "space_group": "C2/m", "share_of_atoms": 0.6, "formation_energy_eV_per_atom": -0.621, "structure_is_from": "Alexandria"}, {"formula": "YNi4Ge", "space_group": "Cmmm", "share_of_atoms": 0.2, "formation_energy_eV_per_atom": -0.48, "structure_is_by_analogy": true}, {"formula": "YNiGe", "space_group": "Pnma", "share_of_atoms": 0.2, "formation_energy_eV_per_atom": -0.831, "structure_is_from": "the Materials Project"}], "energy_above_that_mixture_meV_per_atom": 48}, "structure": {"cell": {"a": 3.913, "b": 23.355, "c": 6.687}, "sites": [["Y", "4a", 0, 0.0218, 0], ["Y", "4a", 0, 0.342, 0.4624], ["Ni", "4a", 0, 0.1052, 0.6637], ["Ni", "4a", 0, 0.2123, 0.6699], ["Ni", "4a", 0, 0.213, 0.3004], ["Ni", "4a", 0, 0.3515, 0.9929], ["Ni", "4a", 0, 0.4475, 0.8203], ["Ge", "4a", 0, 0.113, 0.2982], ["Ge", "4a", 0, 0.2542, 0.985], ["Ge", "4a", 0, 0.4481, 0.1914]], "relaxed_in": "r²SCAN", "before_relaxation": {"source": "a calculated one from the Alexandria database", "space_group": "Cmc2_1", "cell": {"a": 3.949, "b": 23.543, "c": 6.739}, "sites": [["Y", "4a", 0, 0.022, 0], ["Y", "4a", 0, 0.3422, 0.4631], ["Ni", "4a", 0, 0.1049, 0.6664], ["Ni", "4a", 0, 0.2118, 0.6697], ["Ni", "4a", 0, 0.2129, 0.2998], ["Ni", "4a", 0, 0.3519, 0.9924], ["Ni", "4a", 0, 0.448, 0.8187], ["Ge", "4a", 0, 0.1127, 0.2979], ["Ge", "4a", 0, 0.254, 0.9841], ["Ge", "4a", 0, 0.4486, 0.1921]]}}, "notes_on_the_results": {"notes": ["The relaxed crystal is itself among the listed phases, one from Alexandria.", "No lower state came from starting with parallel or opposed spins."]}, "run_times": {"relaxation_and_ground_state": ["The learned potential PET-OMat, first guess at the structure, which DFT may not use (20 atoms): 8 s on 4 vCPUs (Intel Xeon).", "r²SCAN single point, 14 runs (20 atoms): from 24 s (120 k-points, light settings) to 4.6 min (120 k-points, spin-polarised, light settings) on 4 vCPUs, summing to 27 min.", "r²SCAN relaxation (20 atoms, 120 k-points, 6 steps): 74 s on 4 vCPUs (Intel Xeon 6975P-C).", "r²SCAN single point with band energies (20 atoms, 144 k-points, bands at 168 k-points): 32 s on 16 vCPUs (AMD EPYC).", "Together these used 2.0 vCPU-hours."]}}